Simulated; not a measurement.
{"formula": "PtSi", "space_group": "I4/mcm", "property": "electric field gradients and quadrupole couplings", "method": {"name": "r²SCAN", "program": "dft", "known_error": "These runs use's own PAW data, which differ from the ground state's."}, "notes": ["The gradients are for atoms at rest. Vzz is the tensor's principal value of largest size.", "Spin–orbit coupling is left out, which can move the gradients at and beside Pt. In our tests it moved some heavy elements' by next to nothing, and Bi's in Bi₂Se₃ by over half.", "We haven't compared a gradient at Pt with measurement, so the known error doesn't cover it."], "caution": "Some of these results are doubtful; see the notes after them.", "values": {"sites": {"Pt": {"Vzz_1e21_V_per_m2": 45.1, "asymmetry": 0.25, "Vzz_axis": "at right angles to c"}, "Si": {"Vzz_1e21_V_per_m2": 2.58, "asymmetry": 0.55}}}, "structure": {"cell": {"a": 8.234, "c": 4.628}, "sites": [["Pt", "8h", 0.1756, 0.6756, 0], ["Si", "8h", 0.3866, 0.8866, 0]], "relaxed_in": "r²SCAN", "starting_structure": "a calculated one from the Alexandria database"}, "ground_state": {"method": "r²SCAN", "program": "dft", "energy_above_hull_meV_per_atom": 88, "magnetic_order": "none"}, "notes_on_the_results": {"notes": ["By Löwdin's projections in the DFT code, Pt's d orbitals hold 9.01 electrons, and dxy + dx²−y² − (dxz + dyz)/2 − dz² is −0.26, with z along the axis of Vzz. These counts move charge from anions to cations, so they compare only between sites with like neighbours, and to about 0.03 electron. A positive imbalance makes Vzz more positive, but uneven p orbitals, which aren't counted, often outweigh it.", "The gradient at Pt is what is left of large parts that cancel.", "At Si, a coarser mesh of k-points may change the gradient by up to a quarter, or by 0.04 × 10²¹ V/m² where it is small.", "The remaining notes are on the crystal's structure and ground state.", "The crystal lies 88 meV per atom above another structure of this formula, a measured one (COD 2106969) in space group Pnma."]}, "run_times": {"this_property": ["r²SCAN single point with electric field gradients (8 atoms, 2,592 k-points): 44 s on 4 vCPUs (Intel Xeon).", "r²SCAN single point with electric field gradients on a coarser k-mesh as a check (8 atoms, 1,215 k-points): 16 s on 4 vCPUs (Intel Xeon).", "r²SCAN single point (8 atoms, 648 k-points): 18 s on 4 vCPUs (AMD EPYC).", "Together these used 5.2 vCPU-minutes."]}}